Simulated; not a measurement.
{"formula": "Pd4Te", "space_group": "P-42_1c", "property": "electric field gradients and quadrupole couplings", "method": {"name": "r²SCAN", "program": "our DFT code", "known_error": "In our tests on 74 crystals, 83 quadrupole couplings of various elements lay typically 10% from the measured ones, and within 25% four times in five, though small ones can be far off."}, "notes": ["The gradients are for atoms at rest. Vzz is the tensor's principal value of largest size. A coupling is the size of eQVzz/h, for the isotope's tabulated quadrupole moment Q (Stone, IAEA, INDC(NDS)-0833, 2021).", "Spin–orbit coupling is left out, which can move the gradients at and beside Te. In our tests it moved some heavy elements' by next to nothing, and Bi's in Bi₂Se₃ by over half.", "The gradient at Pd is what is left of large parts that cancel. In our repeats of gradients over 0.3 × 10²¹ V/m² that passed our other checks, our DFT code's and VASP's sizes differed by over a quarter at 3 of 36 sites of Pd and 12 of 55 of Pt."], "caution": "Some of these results are doubtful; see the notes after them.", "values": {"sites": {"Pd": {"Vzz_1e21_V_per_m2": 5.31, "asymmetry": 0.4, "Vzz_axis": "at 21° to its shortest bond (to Te)", "isotope": "105Pd", "quadrupole_coupling_size_MHz": 84.8, "highest_NQR_line_MHz": 24.7}, "Te": {"Vzz_1e21_V_per_m2": 1.16, "asymmetry": 0.0}}}, "structure": {"cell": {"a": 5.439, "c": 5.803}, "sites": [["Pd", "8e", 0.1098, 0.2716, 0.3533], ["Te", "2a", 0, 0, 0]], "relaxed_in": "r²SCAN", "starting_structure": "a calculated one from the Alexandria database"}, "ground_state": {"method": "r²SCAN", "program": "our DFT code", "energy_above_hull_meV_per_atom": 40, "magnetic_order": "none"}, "notes_on_the_results": {"notes": ["By Löwdin's projections, Pd's d orbitals hold 9.42 electrons, and dxy + dx²−y² − (dxz + dyz)/2 − dz² is +0.16, with z along the axis of Vzz. These counts move charge from anions to cations, so they compare only between sites with like neighbours, and to about 0.03 electron. A positive imbalance makes Vzz more positive, but uneven p orbitals, which aren't counted, often outweigh it.", "At Te, a coarser mesh of k-points may change the gradient by up to a quarter, or by 0.04 × 10²¹ V/m² where it is small."]}, "run_times": {"this_property": ["Our DFT code, r²SCAN single point with electric field gradients, 2 runs (10 atoms): 15 s (1,134 k-points) and 32 s (2,268 k-points) on 16 vCPUs (AMD EPYC).", "Our DFT code, r²SCAN single point (10 atoms, 500 k-points): 52 s on 4 vCPUs (AMD EPYC).", "Together these used 16 vCPU-minutes."]}}